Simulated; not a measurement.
{"formula": "Al4GeS4", "space_group": "Pa-3", "property": "band gap under pressure", "method": {"name": "r²SCAN, from cells of slightly less and more volume with the shape and atoms relaxed, at 0 K", "program": "dft", "known_error": "In our tests of r²SCAN on nine mostly stiff crystals without moments, the gap's dE/d ln V was on average 1.0 eV from the measured one and its dE/dP 7 meV per GPa, though a soft crystal's error per GPa can be many times that."}, "notes": ["The remaining notes are on the crystal's structure and ground state.", "The gap in r²SCAN is typically 20 to 30% too narrow, by our tests."], "caution": "Some of these results are doubtful; see the notes after them.", "values": {"gap_slope_with_pressure_meV_per_GPa": -0.5, "gap_slope_with_log_volume_eV": 0.02, "least_direct_gap_slope_with_log_volume_eV": -0.06, "hydrostatic_bulk_modulus_GPa": 42.5}, "structure": {"cell": {"a": 11.526}, "sites": [["Al", "8c", 0.2213, 0.2213, 0.2213], ["Al", "24d", 0.0384, 0.5691, 0.7227], ["Ge", "8c", 0.0982, 0.0982, 0.0982], ["S", "8c", 0.4158, 0.4158, 0.4158], ["S", "24d", 0.0883, 0.7492, 0.159]], "relaxed_in": "r²SCAN", "starting_structure": "a guess, made by putting other elements into another crystal's structure, and relaxing or resizing it with learned potentials"}, "ground_state": {"method": "r²SCAN", "program": "dft", "energy_above_hull_meV_per_atom": 0, "band_gap_eV": 3.17, "magnetic_order": "none"}, "notes_on_the_results": {"notes": ["With 2% less and more volume (steps of 0.02 in ln V), and the shape and atoms relaxed, the pressure changes by +0.89 and −0.81 GPa, which is a bulk modulus of 42.5 GPa.", "The r²SCAN gap changes by −2 meV when squeezed and by −1 meV when stretched, so dE/d ln V is 0.02 eV and dE/dP is −0.5 meV per GPa. The two sides differ, so that slope is rough.", "The least direct gap changes by −1 meV when squeezed and by −4 meV when stretched, so its dE/d ln V is −0.06 eV and its dE/dP is 1.5 meV per GPa. The two sides differ, so that slope is rough.", "A slope of under 1 eV in the volume is within the method's error, so even its sign is unsure."]}, "run_times": {"this_property": ["r²SCAN relaxation in a fixed cell, 3 runs (72 atoms, 32 k-points): from 15 s (1 step) to 43 s (5 steps) on 16 vCPUs (AMD EPYC), summing to 97 s.", "r²SCAN single point with band energies, 3 runs (72 atoms, 2×2×2 k-mesh, bands at 27 k-points): 32 to 53 s each on 16 vCPUs (AMD EPYC), summing to 2.1 min.", "Together these used 59 vCPU-minutes."]}}